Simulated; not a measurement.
{"formula": "CuAlTe2", "space_group": "I-42d", "property": "band gap's change with temperature", "method": {"name": "the non-adiabatic theory of Allen, Heine and Cardona, with r²SCAN's electrons and harmonic phonons from displaced atoms in a supercell, and a learned potential's thermal expansion", "program": "VASP 6.6.1, with our DFT code for the Born charges, the electronic permittivity and the expansion's effect on the gap; UPET 0.3.1 for the learned potentials; phonopy 4.13.0 to test the phonons; and our own scripts for the force constants, the longest polar waves, Fröhlich's estimate and the expansion", "known_error": "In our tests on tetrahedral group IV, III–V and II–VI semiconductors, 12 slopes near 300 K were typically 12% off measurement, mostly too gentle, and 15 zero-point shifts 40% off (most against the values in Miglio et al., arXiv:2011.12765), mostly too large in size, but other crystals may err far more: in LiH the method missed nearly all of the gap's measured fall from 0 to 300 K."}, "notes": ["Each shift, and each change of the cell, is from the static crystal, whose atoms are at rest. A band edge's shift is positive upward in energy. The edges' wave vectors are the ground state's, and a real or warm crystal may order its valleys otherwise. Excitons, spin–orbit coupling and the phonons' anharmonicity are left out.", "The thermal expansion is by the quasi-harmonic approximation to first order, in the learned potential PET-OMAD, on a structure that the potential relaxed and DFT didn't. Its strains are put on the cell that is given, and DFT gives their effect on the gap.", "Such potentials' expansions are typically 10 to 20% off measurement, and sometimes far more, and they often err on which axis expands more.", "The phonons were calculated in one supercell, of 64 atoms and with one wave vector for its electrons, and interpolated to a mesh of 16×16×16, with a correction for longer polar waves.", "The interpolation has the atoms' dipoles but not their quadrupoles, which overstates the piezoelectric coupling to sound, and can steepen the gap's fall by a few hundredths of a meV/K.", "With Te, spin–orbit coupling can change an edge and its shift.", "The vibrations are calculated without rVV10, in the cell that was relaxed with it.", "The real gap of some compounds of Cu widens with warming. If this is such a crystal, even the slope's sign may be wrong. After our tests, and with our DFT code, this method gave PbTe +0.03 meV/K in all and −0.08 at a fixed lattice, against a measured +0.3 to +0.5 (quoted in arXiv:1809.02643).", "Fröhlich's binding, αħω, is what the field of the polar phonons alone would give a carrier at its band edge, and is only for comparison. Its mass is the square of the mean of √m over directions and over the edge's bands, a polar phonon's energy from the edge.", "The gap at 300 K is the ground state's gap without spin–orbit coupling plus the shift, so it has that gap's error.", "The remaining notes are on the crystal's structure and ground state.", "r²SCAN+rVV10 puts Cu's and Ag's filled d levels too high, so such a compound's gap is typically 0.6 to 1.1 eV too narrow, and can close.", "With spin–orbit coupling a gap in r²SCAN+rVV10 is usually too narrow, so it needn't be nearer the real one than the gap without."], "caution": "Some of these results are doubtful; see the notes after them.", "values": {"slope_at_300_K_meV_per_K": -0.48, "zero_point_shift_meV": -69, "shift_at_300_K_meV": -170, "change_from_0_to_300_K_meV": -101, "band_gap_at_300_K_in_r²SCAN+rVV10_eV": 1.53, "by_vibrations_at_a_fixed_lattice": {"slope_at_300_K_meV_per_K": -0.34, "zero_point_shift_meV": -42, "shift_at_300_K_meV": -119}, "by_thermal_expansion": {"slope_at_300_K_meV_per_K": -0.14, "zero_point_shift_meV": -27, "shift_at_300_K_meV": -52}, "valence_edge_at_a_fixed_lattice": {"at": "Γ", "slope_at_300_K_meV_per_K": 0.01, "zero_point_shift_meV": 11, "shift_at_300_K_meV": 10}, "conduction_edge_at_a_fixed_lattice": {"at": "Γ", "slope_at_300_K_meV_per_K": -0.33, "zero_point_shift_meV": -31, "shift_at_300_K_meV": -109}, "frohlich_coupling": {"hole": 0.23, "electron": 0.14}, "frohlich_binding_meV": {"hole": 8, "electron": 5}, "frohlich_mass_m_e": {"hole": 0.5, "electron": 0.17}, "mean_electronic_permittivity": 8.6, "mean_static_permittivity": 10.1, "mean_polar_phonon_meV": 36, "mean_phonon_meV": 20, "rms_displacement_along_one_axis_pm": {"Al": {"0 K": 5.4, "300 K": 10.4}, "Cu": {"0 K": 5.2, "300 K": 12.7}, "Te": {"0 K": 3.9, "300 K": 9.9}}, "volume_change_in_a_learned_potential_percent": {"0 K": 0.44, "300 K": 0.84}, "axes_change_at_300_K_in_a_learned_potential_percent": {"a": 0.35, "c": 0.14}}, "measured": ["The measured band gap is 2.18 eV, at 80 K, by optical absorption, on a single crystal, taken here to be of the form with space group I-42d (Bodnar, 2003).", "A measured gap includes the effects of vibrations and of spin–orbit coupling, which usually narrow it, and an optical one is lower again by the exciton's binding. Where the gap is indirect, a value that isn't said to be direct or indirect may be the lowest direct gap.", "Measured: band gap 2.06 eV (chalcopyrite, 300 K).", "Measured: band gap 2.06 eV.", "Measured: band gap 2.06 eV (approximate)."], "structure": {"cell": {"a": 6.015, "c": 11.953}, "sites": [["Cu", "4a", 0, 0, 0], ["Al", "4b", 0, 0, 0.5], ["Te", "8d", 0.2408, 0.25, 0.125]], "relaxed_in": "r²SCAN+rVV10", "starting_structure": "a calculated one from the Materials Project"}, "ground_state": {"method": "r²SCAN+rVV10", "program": "our DFT code", "energy_above_hull_meV_per_atom": 0, "band_gap_eV": 1.7, "band_gap_with_spin_orbit_eV": 1.54, "magnetic_order": "none"}, "notes_on_the_results": {"notes": ["A second learned potential, PET-MAD, gives its own expansion, likewise of a structure that it relaxed, which moves the gap by −24 meV at 0 K and −47 meV at 300 K, with a slope of −0.126 meV/K.", "Halving that mesh moves the shifts at 0 and 300 K by 4 and 1 meV, and the slope by 0.01 meV/K.", "Another valley lies close to the conduction edge, and may shift differently.", "In VASP's runs for the vibrations, the gap between the wave vectors of the ground state's edges is 1.74 eV before any shift."]}, "run_times": {"this_property": ["Our DFT code, r²SCAN single point (8 atoms, 75 k-points): 5 s on 4 vCPUs (AMD EPYC).", "Our DFT code, r²SCAN DFPT permittivity and Born charges with their ground state (8 atoms, 75 k-points, 288-point k-mesh for the field's response in a reduced basis): 7.4 min on 4 vCPUs (AMD EPYC).", "The learned potential PET-OMAD, relaxation, and quasi-harmonic phonons in supercells (8-atom unit cell): 1.8 min on 4 vCPUs (AMD EPYC).", "Our DFT code, r²SCAN+rVV10 single point, 7 runs (8 atoms, 200 k-points): 17 to 30 s each on 4 vCPUs (AMD EPYC), summing to 2.6 min.", "Our DFT code, r²SCAN+rVV10 single point with band energies, 10 runs (8 atoms, 75 k-points): from 15 s (bands at 4 k-points) to 26 s (bands at 40 k-points) on 4 vCPUs (AMD EPYC), summing to 3.6 min.", "The learned potential PET-MAD, relaxation, and quasi-harmonic phonons in supercells (8-atom unit cell): 2.8 min on 4 vCPUs (AMD EPYC)."]}}